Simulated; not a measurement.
{"formula": "BaAg2SiTe3Se", "space_group": "P1", "property": "spin–orbit splittings at the band edges", "method": {"name": "r²SCAN with spin–orbit coupling", "program": "dft", "known_error": "In our tests on 11 semiconductors with no atom heavier than tellurium, r²SCAN's split-off energies were typically 5% under the measured ones (in Carrier and Wei, arXiv:cond-mat/0403409), while its gaps are usually too narrow, and its spin splittings have had only one test against measurement (Sakano et al., arXiv:1205.3005)."}, "notes": ["The bands, and so the gap, were made self-consistent with spin–orbit coupling, with no atom moved.", "Coordinates of k are in the reciprocal axes of the conventional cell.", "The remaining notes are on the crystal's structure and ground state.", "The ground state's two gaps alone don't show whether spin–orbit coupling has inverted the bands.", "r²SCAN+rVV10 puts Cu's and Ag's filled d levels too high, so such a compound's gap is typically 0.6 to 1.1 eV too narrow, and can close."], "caution": "Some of these results are doubtful; see the notes after them.", "values": {"r²SCAN_gap_without_the_coupling_eV": 0.18, "r²SCAN_gap_with_the_coupling_eV": 0.22, "valence_top_at": "near k = (0.48, 0.49, −0.49)", "conduction_bottom_at": "near k = (0.5, 0.48, −0.5)", "valence_spin_splitting_meV": 23, "valence_spin_splitting_coefficient_α_eV_Å": 0.51, "conduction_spin_splitting_meV": 19, "conduction_spin_splitting_coefficient_α_eV_Å": 0.49}, "structure": {"cell": {"a": 6.683, "b": 6.828, "c": 6.852, "alpha": 112.75, "beta": 113.96, "gamma": 100.95}, "sites": [["Ag", "1a", 0, 0, 0], ["Ag", "1a", 0.3298, 0.3334, 0.959], ["Ba", "1a", 0.1504, 0.6768, 0.4561], ["Si", "1a", 0.6837, 0.1622, 0.4627], ["Te", "1a", 0.3242, 0.8071, 0.0724], ["Te", "1a", 0.6249, 0.5151, 0.4632], ["Te", "1a", 0.6971, 0.1958, 0.8477], ["Se", "1a", 0.0277, 0.1531, 0.4764]], "relaxed_in": "r²SCAN+rVV10", "starting_structure": "a calculated one from the Open Quantum Materials Database"}, "ground_state": {"method": "r²SCAN+rVV10", "program": "dft", "energy_above_hull_meV_per_atom": 35, "magnetic_order": "none"}, "notes_on_the_results": {"notes": ["r²SCAN's gap with the coupling, 0.22 eV, is well under HSE06's with spin–orbit coupling, 0.55, which can make the spin splittings many times too large.", "Without the coupling, neither edge is a threefold level that lies clear of the other bands, so no split-off energy is given.", "Spins at the valence edge: the band's two branches lie 23 meV apart. The edge lies 0.025 Å⁻¹ from the zone-boundary point k = (0.5, 0.5, −0.5), where time reversal makes them meet, and 7.0 meV higher than the band there. Near that point they part by 2αk, with a linear coefficient α of 0.51 eV Å roughly along [2 2 1], 0.17 roughly along [1 0 2], and 0.08 at right angles to both. The spins keep mostly to one axis, along [3 2 −1]. Their component along it makes up 92% of their squared length, with each direction of k weighted by its splitting squared. But the spin–orbit field that splits the branches keeps less to one axis than the spins do, since they follow it more fully along some axes than along others. The field's share, which is the largest α² over the sum of α² along α's three principal axes, is 88%, and counts as the overall share. Rashba's pattern makes up 15% of the spins' squared length, with the same weights.", "Spins at the conduction edge: the band's two branches lie 19 meV apart. The edge lies 0.023 Å⁻¹ from the zone-boundary point k = (0.5, 0.5, −0.5), where time reversal makes them meet, and 5.7 meV lower than the band there. Near that point they part by 2αk, with a linear coefficient α of 0.49 eV Å roughly along [2 3 1], 0.07 roughly along [3 −2 −3], and next to nothing at right angles to both. The spins keep mostly to one axis, roughly along [3 2 0]. Their component along it makes up 99% of their squared length, with each direction of k weighted by its splitting squared. Rashba's pattern makes up 23% of the spins' squared length, with the same weights."]}, "run_times": {"this_property": ["r²SCAN single point (8 atoms, 48 k-points): 17 s on 4 vCPUs (AMD EPYC).", "r²SCAN single point (8 atoms, 180 k-points): 17 s on 16 vCPUs (AMD EPYC).", "r²SCAN single point with band energies (8 atoms, 100 k-points, bands at 260 k-points): 23 s on 16 vCPUs (AMD EPYC).", "r²SCAN single point with band energies (8 atoms, 100 k-points, bands at 7 k-points): 21 s on 4 vCPUs (AMD EPYC).", "r²SCAN+SOC single point with band energies (8 atoms, 4×4×4 k-mesh, with a search for the band edges over many further k-points): 76 s on 16 vCPUs (AMD EPYC).", "Together these used 33 vCPU-minutes."]}}